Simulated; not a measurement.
{"formula": "Sc2Co3Ir", "space_group": "R-3m", "property": "relaxed structure and formation energy", "method": {"name": "r²SCAN", "program": "dft", "known_error": "On magnetic metals in our tests, it missed measured formation enthalpies by 0.08 eV per atom and volumes by 2% on average. Its competing phases and elements may have used any of our builds. Put on one zero, their energies agreed within 0.13 meV per atom in nine of ten, but about one magnetic run in fifty ended in another state."}, "notes": ["A learned potential took the relaxation's first steps, and DFT finished it. No distortion of lower symmetry was looked for, except any that an order of spins or orbitals brings, so the crystal may be unstable against one.", "The values with spin–orbit coupling rest on a further run, with no atom moved and the spins started along c. All the others leave it out.", "The hull is built from a list of measured and predicted phases of these elements, in the same method. Most of those were relaxed by a learned potential and then loosely by DFT, which in a few left the potential's cell as it was.", "In our tests the cohesive energies of 22 transition metals missed by 0.4 eV per atom on average, and a compound carries its elements' errors in proportion.", "The states at the Fermi level are averaged over about 0.1 eV.", "The formation energy is relative to hcp Sc (ferromagnetic in r²SCAN, unlike the real metal; the moments lower that metal by about 40 meV per Sc atom), ferromagnetic fcc Co (lower in r²SCAN than its usual form) and fcc Ir.", "r²SCAN puts the magnetic metals Cr, Fe and Co too low in energy beside many of their compounds, so one that has been made can seem unstable, most of all where that element is among its competing phases. In our tests, the formation energies of CoSb, Co₂P, Zr₂Co, HfCo₂, FeGe, FeSi and Cr₃Si lay about 0.1 to 0.2 eV per atom above measured ones, but those of Pt's alloys with Cr or Fe (CrPt₃, FePt, FePt₃ and Fe₃Pt) lay about as far below.", "r²SCAN can give a metal moments that are too large, or that the real one lacks, and can choose the wrong order."], "structure": {"cell": {"a": 4.797, "c": 13.105}, "sites": [["Sc", "6c", 0, 0, 0.382], ["Co", "9d", 0.5, 0, 0.5], ["Ir", "3a", 0, 0, 0]], "relaxed_in": "r²SCAN", "before_relaxation": {"source": "a calculated one from the Alexandria database", "space_group": "R-3m", "cell": {"a": 4.873, "c": 12.649}, "sites": [["Sc", "6c", 0, 0, 0.3778], ["Co", "9d", 0.5, 0, 0.5], ["Ir", "3a", 0, 0, 0]]}}, "values": {"formation_energy_eV_per_atom": -0.494, "energy_above_hull_meV_per_atom": 18, "cohesive_energy_eV_per_atom": 5.39, "band_gap_eV": 0.0, "states_at_fermi_level_per_eV_per_atom": 0.73, "unenhanced_sommerfeld_coefficient_mJ_per_K2_per_mol_of_atoms": 1.72, "density_g_per_cm3": 8.75, "volume_Å3_per_atom": 14.51, "magnetic_order": "ferromagnetic", "kind_of_order_is_decided_in_this_method": true, "net_moment_μB_per_formula_unit": 4.03, "formation_energy_with_spin_orbit_eV_per_atom": -0.495, "band_gap_with_spin_orbit_eV": 0.0, "states_at_fermi_level_with_spin_orbit_per_eV_per_atom": 0.71, "dimensions_of_bonding": 3, "is_polar": false, "nearest_neighbours_Å": {"Co–Co": 2.4, "Co–Ir": 2.59, "Sc–Ir": 2.84}, "neighbours": {"Sc": "3 Ir at 2.84 Å, 9 Co (6 at 2.85 and 3 at 3.14 Å) and 4 Sc (3 at 3.05 and 1 at 3.09 Å)", "Co": "4 Co at 2.40 Å, 2 Ir at 2.59 Å and 6 Sc (4 at 2.85 and 2 at 3.14 Å) [icosahedron]", "Ir": "6 Co at 2.59 Å and 6 Sc at 2.84 Å [icosahedron]"}, "lowest_mixture_of_other_formulas": [{"formula": "ScCo2", "space_group": "Fd-3m", "share_of_atoms": 0.4, "formation_energy_eV_per_atom": -0.275, "structure_is_from": "the Materials Project"}, {"formula": "Sc6CoIr5", "space_group": "Cmmm", "share_of_atoms": 0.4, "formation_energy_eV_per_atom": -1.006, "structure_is_from": "Alexandria"}, {"formula": "Co", "share_of_atoms": 0.2}], "energy_above_that_mixture_meV_per_atom": 18}, "notes_on_the_results": {"notes": ["Another structure of this formula, one from Alexandria in space group P6_3/mmc, lies 8 meV per atom above the crystal."]}, "run_times": {"relaxation_and_ground_state": ["The learned potential PET-OMat, first guess at the structure, which DFT may not use (6 atoms): 10 s on 4 vCPUs (AMD EPYC).", "r²SCAN single point, 2 runs (6 atoms, spin-polarised): 9 s (5×5×5 k-mesh) and 26 s (8×8×8 k-mesh, light settings) on 4 vCPUs (AMD EPYC).", "r²SCAN relaxation, 4 runs (spin-polarised): from 11 s (6 atoms, 432 k-points, 4 steps) to 30 s (12 atoms, 648 k-points, 4 steps) on 16 vCPUs (AMD EPYC), summing to 81 s.", "r²SCAN single point, 6 runs: from 8 s (6 atoms, 8×8×8 k-mesh, light settings) to 28 s (6 atoms, 11×11×11 k-mesh, spin-polarised) on 4 vCPUs (AMD EPYC), summing to 1.9 min.", "r²SCAN single point, 8 runs (spin-polarised): from 13 s (12 atoms, 256 k-points, light settings) to 32 s (24 atoms, 128 k-points, light settings) on 16 vCPUs (AMD EPYC), summing to 2.5 min.", "r²SCAN single point with band energies (6 atoms, 1,296 k-points, bands at 288 k-points, spin-polarised): 21 s on 16 vCPUs (AMD EPYC).", "r²SCAN single point with density of states (6 atoms, 6×6×6 k-mesh, 12×12×12 k-mesh for the density of states, spin-polarised): 24 s on 4 vCPUs (AMD EPYC).", "r²SCAN+SOC single point with density of states (6 atoms, 6×6×6 k-mesh, 12×12×12 k-mesh for the density of states): 15 s on 16 vCPUs (AMD EPYC).", "Together these used 84 vCPU-minutes."]}}